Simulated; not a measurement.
{"material": "K(110) on Sc₂O₃(110) (bixbyite structure)", "family": "metal films on oxides and halides", "design": {"metal": "K(110)", "substrate": "Sc2O3(110)"}, "interface": "K(110) on Sc₂O₃(110) (bixbyite structure)", "metal_structure": "bcc", "model": "A clean film on a clean face, at 0 K. It is strained to a common cell with at least six of its atoms to a layer, and never to a smaller one or a multiple of that, even where the two lattices match, so it usually meets the face at many different sites. The work of adhesion is the work to part them, or twice the metal's surface energy if that is less. The contact angle follows from it by the Young–Dupré equation.", "method": "r²SCAN+rVV10 with PAW at 450 eV, in the DFT code. The learned potential PET-MAD searched for the face's reconstruction and the film's placing, and DFT relaxed the lowest that it found, with the ceramic's lower half held and the film's outer layers rigid. There is no dipole correction. Each material's crystal and surface energy, and an insulator's band edges, were calculated once beforehand, and aren't among this design's timed runs.", "check_against_measurements": {"summary": "The work of adhesion was compared with published wetting, mostly read at second hand (Harding 1970, Ogino 1973, Li 1992, Gladkikh 2015, and others). Nearly all is of liquid drops, whose works were divided by 0.78, the median ratio of the liquids' measured tensions to the calculated surface energies. On 46 pairs, changes were 0.73 J/m² off, against 0.84 for predicting none, but changes of substrate alone were no better than predicting none, and Fe, Co and Ni on silica came out about 1 J/m² too low. So the least change is supported only for a change of metal. A single contact angle, fitted to all pairs, does better, at 0.60. Pairs that reacted in the laboratory were left out, though some are allowed here, such as Ti on MgO. The angle was not scored, and the height and the barrier are unchecked. Three pairs that were found later, on Y₂O₃ and BaTiO₃, were missed by 0.4 to 0.6 J/m², and leave those figures nearly as they are. Only 16 of the listed crystals were compared, so the rest are unchecked, as are films of Sb, Bi and compounds.", "properties": {"work of adhesion": {"bar": "missed, with an error in a change of 0.73 J/m² where at most 0.45 was allowed, and 73% of signs right where 80% were needed", "least_change_taken_as_resolved": "0.8 J/m²"}}, "failed": {"a work of adhesion's change between two substrates": "an error in a change of 0.68 J/m², against a bar of 0.45 and 0.60 for predicting no change"}}, "caution": "Some of these results are doubtful; see the notes after them.", "work_of_adhesion_J_per_m2": 0.26, "work_to_part_J_per_m2": 0.5, "work_to_part_before_sides_relax_J_per_m2": 0.69, "work_to_part_by_PET_MAD_J_per_m2": 0.51, "given_back_as_sides_relax_J_per_m2": {"film": 0.13, "ceramic": 0.06}, "contact_angle_degrees": 0, "metal_surface_energy_J_per_m2": 0.13, "ceramic_surface_energy_mean_of_both_faces_J_per_m2": 1.65, "first_layer_above_highest_ceramic_atom_angstrom": 2.27, "first_layer_to_nearest_ceramic_atom": {"K–Sc": {"least_angstrom": 3.51, "mean_angstrom": 3.78, "film_atoms": 7, "film_atoms_near_the_least": 6, "near_means_within_angstrom": 0.35}, "K–O": {"least_angstrom": 2.54, "mean_angstrom": 2.92, "film_atoms": 7, "film_atoms_near_the_least": 6, "near_means_within_angstrom": 0.35}}, "in_the_top_angstrom_of_a_cell_of_the_bare_face": "6 O and 4 Sc", "area_angstrom2": 136.2, "film_principal_strains": [0.0372, -0.0563], "angle_as_laid_between_film_shortest_in_plane_bond_and_face_shortest_repeat_degrees": 14.4, "k_mesh": [3, 2, 1], "electron_barrier_with_HSE06_edges_eV": 1.07, "ceramic_HSE06_gap_on_its_mesh_eV": 5.7, "barrier_range_over_the_middle_atoms_eV": 0.22, "barrier_definition": "The bulk's HSE06 conduction edge, lined up on the electrostatic potential at the slab's middle atoms, less the slab's r²SCAN+rVV10 Fermi level. The range is the span of those atoms' line-ups. That span is between single sites of a thin, relaxed slab, and isn't the mean's error. In 173 test designs the innermost atoms alone moved the mean by at most about 0.25 eV.", "bulk_HSE06_and_r2SCAN_edges_seconds_on_16_CPUs": 738, "structure_relaxed_by_PET_MAD": {"cell_angstrom": [[8.498, 0.0, 0.0], [2.833, 16.025, 0.0], [0.0, 0.0, 37.431]], "elements": ["Sc", "Sc", "O", "O", "O", "O", "O", "O", "Sc", "Sc", "Sc", "Sc", "O", "O", "O", "O", "O", "O", "Sc", "Sc", "O", "O", "Sc", "Sc", "O", "O", "O", "O", "Sc", "Sc", "Sc", "Sc", "O", "O", "O", "O", "Sc", "Sc", "O", "O", "Sc", "Sc", "O", "O", "O", "O", "O", "O", "Sc", "Sc", "Sc", "Sc", "O", "O", "O", "O", "O", "O", "Sc", "Sc", "O", "O", "Sc", "Sc", "O", "O", "O", "O", "Sc", "Sc", "Sc", "Sc", "O", "O", "O", "O", "Sc", "Sc", "O", "O", "Sc", "Sc", "O", "O", "O", "O", "O", "O", "Sc", "Sc", "Sc", "Sc", "O", "O", "O", "O", "O", "O", "Sc", "Sc", "O", "O", "Sc", "Sc", "O", "O", "O", "O", "Sc", "Sc", "Sc", "Sc", "O", "O", "O", "O", "Sc", "Sc", "O", "O", "Sc", "Sc", "O", "O", "O", "O", "O", "O", "Sc", "Sc", "Sc", "Sc", "O", "O", "O", "O", "O", "O", "Sc", "Sc", "O", "O", "Sc", "Sc", "O", "O", "O", "O", "Sc", "Sc", "Sc", "Sc", "O", "O", "O", "O", "Sc", "Sc", "O", "O", "K", "K", "K", "K", "K", "K", "K", "K", "K", "K", "K", "K", "K", "K", "K", "K", "K", "K", "K", "K", "K", "K", "K", "K", "K", "K", "K", "K"], "positions_angstrom": [[1.056, 5.086, 5.617], [6.721, 13.098, 5.617], [5.356, 1.201, 5.5], [2.523, 9.213, 5.5], [4.778, 6.732, 5.508], [10.444, 14.744, 5.508], [8.932, 7.026, 5.58], [6.099, 15.039, 5.58], [4.031, 2.662, 5.794], [9.697, 10.674, 5.794], [6.845, 6.725, 5.796], [4.013, 14.737, 5.796], [0.856, 0.672, 5.874], [6.522, 8.684, 5.874], [7.66, 4.728, 5.83], [4.827, 12.741, 5.83], [2.112, 3.327, 5.669], [7.778, 11.339, 5.669], [7.277, 0.722, 5.96], [4.444, 8.734, 5.96], [4.845, 3.979, 7.0], [10.511, 11.991, 7.0], [1.596, 7.855, 7.01], [7.261, 15.867, 7.01], [2.138, 5.746, 7.156], [7.804, 13.758, 7.156], [7.808, 2.316, 7.304], [4.976, 10.328, 7.304], [4.238, 5.977, 7.326], [9.903, 13.99, 7.326], [1.361, 2.012, 7.245], [7.027, 10.024, 7.245], [3.474, 1.665, 7.42], [9.14, 9.677, 7.42], [6.303, 6.198, 7.683], [3.47, 14.211, 7.683], [6.873, 4.112, 7.621], [4.04, 12.124, 7.621], [3.655, 7.965, 7.674], [9.321, 15.977, 7.674], [4.021, 3.147, 8.888], [9.687, 11.16, 8.888], [0.818, 0.73, 8.933], [6.483, 8.743, 8.933], [9.319, 7.304, 8.915], [6.487, 15.316, 8.915], [1.894, 3.238, 8.996], [7.559, 11.25, 8.996], [1.614, 5.288, 9.134], [7.28, 13.3, 9.134], [7.296, 1.279, 9.107], [4.464, 9.291, 9.107], [8.089, 4.862, 9.195], [5.256, 12.874, 9.195], [3.776, 5.174, 9.267], [9.442, 13.186, 9.267], [6.062, 3.002, 9.269], [3.229, 11.015, 9.269], [7.292, 6.878, 9.362], [4.459, 14.89, 9.362], [6.336, 0.096, 10.507], [3.503, 8.108, 10.507], [1.61, 1.864, 10.559], [7.275, 9.876, 10.559], [3.761, 2.042, 10.587], [9.427, 10.054, 10.587], [6.078, 5.863, 10.77], [3.245, 13.876, 10.77], [7.081, 16.023, 10.808], [9.914, 8.01, 10.808], [7.076, 4.009, 10.836], [4.243, 12.021, 10.836], [8.086, 2.149, 10.91], [5.254, 10.161, 10.91], [1.897, 5.97, 11.083], [7.562, 13.982, 11.083], [4.046, 6.153, 11.085], [9.712, 14.165, 11.085], [7.829, 7.912, 11.157], [4.996, 15.924, 11.157], [6.887, 1.145, 12.294], [4.056, 9.158, 12.295], [8.075, 4.991, 12.449], [5.241, 13.002, 12.455], [1.9, 2.816, 12.438], [7.566, 10.829, 12.439], [6.069, 3.132, 12.494], [3.24, 11.144, 12.501], [6.887, 6.726, 12.544], [4.05, 14.738, 12.546], [4.043, 2.722, 12.562], [9.71, 10.737, 12.559], [3.759, 4.778, 12.704], [9.423, 12.79, 12.706], [4.841, 0.735, 12.749], [2.01, 8.748, 12.75], [4.846, 7.287, 12.764], [10.508, 15.296, 12.767], [1.614, 4.868, 12.785], [7.28, 12.884, 12.789], [4.888, 15.995, 14.036], [7.728, 7.99, 14.035], [7.238, 3.852, 14.028], [4.407, 11.868, 14.038], [7.815, 1.778, 14.083], [4.982, 9.79, 14.094], [2.144, 6.319, 14.262], [7.804, 14.33, 14.266], [1.419, 1.974, 14.26], [7.087, 9.994, 14.258], [4.249, 6.027, 14.287], [9.909, 14.04, 14.294], [6.328, 5.679, 14.415], [3.484, 13.685, 14.416], [3.489, 2.259, 14.632], [9.159, 10.271, 14.634], [4.053, 0.168, 14.512], [9.725, 8.178, 14.512], [0.783, 3.976, 14.672], [6.451, 11.987, 14.678], [6.883, 7.122, 15.831], [4.044, 15.127, 15.84], [3.566, 4.787, 16.055], [9.221, 12.796, 16.065], [6.423, 3.282, 15.887], [3.603, 11.29, 15.92], [4.751, 7.263, 15.937], [10.407, 15.263, 15.954], [7.295, 1.282, 16.056], [4.472, 9.299, 16.064], [1.558, 5.209, 15.987], [7.214, 13.23, 15.998], [5.237, 0.907, 16.161], [2.406, 8.92, 16.175], [0.946, 1.187, 16.181], [6.629, 9.214, 16.19], [8.994, 6.97, 16.312], [6.148, 14.984, 16.313], [4.39, 2.889, 16.454], [10.062, 10.9, 16.441], [9.281, 4.194, 17.636], [6.436, 12.204, 17.648], [4.511, 5.876, 17.509], [10.16, 13.889, 17.533], [6.582, 6.068, 17.546], [3.742, 14.044, 17.541], [3.228, 1.755, 17.847], [8.915, 9.751, 17.919], [7.071, 4.049, 17.602], [4.206, 12.048, 17.667], [7.139, 16.06, 17.64], [9.988, 8.024, 17.646], [2.937, 6.847, 18.419], [8.56, 14.848, 18.413], [7.668, 2.037, 18.002], [4.862, 10.027, 18.038], [1.204, 2.248, 17.833], [6.88, 10.272, 17.836], [5.107, 3.994, 18.17], [2.232, 11.982, 18.152], [13.989, 17.349, 21.306], [9.907, 16.536, 20.139], [15.379, 13.454, 20.094], [12.836, 21.308, 20.124], [8.422, 20.258, 20.851], [12.69, 26.872, 20.355], [15.867, 24.432, 20.126], [16.113, 16.192, 24.492], [11.832, 13.942, 23.756], [7.567, 11.772, 24.374], [15.041, 20.926, 24.559], [11.118, 18.84, 24.277], [14.785, 25.451, 24.41], [10.683, 23.489, 23.552], [13.321, 17.332, 28.182], [9.274, 15.043, 28.182], [13.726, 12.754, 28.182], [12.916, 21.91, 28.182], [8.87, 19.621, 28.182], [12.512, 26.489, 28.182], [16.963, 24.2, 28.182], [15.547, 16.187, 31.93], [11.5, 13.898, 31.93], [7.453, 11.609, 31.93], [15.142, 20.766, 31.93], [11.096, 18.477, 31.93], [14.738, 25.344, 31.93], [10.691, 23.055, 31.93]]}, "structure_relaxed_by_DFT": {"cell_angstrom": [[8.498, 0.0, 0.0], [2.833, 16.025, 0.0], [0.0, 0.0, 37.431]], "elements": ["Sc", "Sc", "O", "O", "O", "O", "O", "O", "Sc", "Sc", "Sc", "Sc", "O", "O", "O", "O", "O", "O", "Sc", "Sc", "O", "O", "Sc", "Sc", "O", "O", "O", "O", "Sc", "Sc", "Sc", "Sc", "O", "O", "O", "O", "Sc", "Sc", "O", "O", "Sc", "Sc", "O", "O", "O", "O", "O", "O", "Sc", "Sc", "Sc", "Sc", "O", "O", "O", "O", "O", "O", "Sc", "Sc", "O", "O", "Sc", "Sc", "O", "O", "O", "O", "Sc", "Sc", "Sc", "Sc", "O", "O", "O", "O", "Sc", "Sc", "O", "O", "Sc", "Sc", "O", "O", "O", "O", "O", "O", "Sc", "Sc", "Sc", "Sc", "O", "O", "O", "O", "O", "O", "Sc", "Sc", "O", "O", "Sc", "Sc", "O", "O", "O", "O", "Sc", "Sc", "Sc", "Sc", "O", "O", "O", "O", "Sc", "Sc", "O", "O", "Sc", "Sc", "O", "O", "O", "O", "O", "O", "Sc", "Sc", "Sc", "Sc", "O", "O", "O", "O", "O", "O", "Sc", "Sc", "O", "O", "Sc", "Sc", "O", "O", "O", "O", "Sc", "Sc", "Sc", "Sc", "O", "O", "O", "O", "Sc", "Sc", "O", "O", "K", "K", "K", "K", "K", "K", "K", "K", "K", "K", "K", "K", "K", "K", "K", "K", "K", "K", "K", "K", "K", "K", "K", "K", "K", "K", "K", "K"], "positions_angstrom": [[1.056, 5.086, 5.617], [6.721, 13.098, 5.617], [5.356, 1.201, 5.5], [2.523, 9.213, 5.5], [4.778, 6.732, 5.508], [10.444, 14.744, 5.508], [8.932, 7.026, 5.58], [6.099, 15.039, 5.58], [4.031, 2.662, 5.794], [9.697, 10.674, 5.794], [6.845, 6.725, 5.796], [4.013, 14.737, 5.796], [0.856, 0.672, 5.874], [6.522, 8.684, 5.874], [7.66, 4.728, 5.83], [4.827, 12.741, 5.83], [2.112, 3.327, 5.669], [7.778, 11.339, 5.669], [7.277, 0.722, 5.96], [4.444, 8.734, 5.96], [4.845, 3.979, 7.0], [10.511, 11.991, 7.0], [1.596, 7.855, 7.01], [7.261, 15.867, 7.01], [2.138, 5.746, 7.156], [7.804, 13.758, 7.156], [7.808, 2.316, 7.304], [4.976, 10.328, 7.304], [4.238, 5.977, 7.326], [9.903, 13.99, 7.326], [1.361, 2.012, 7.245], [7.027, 10.024, 7.245], [3.474, 1.665, 7.42], [9.14, 9.677, 7.42], [6.303, 6.198, 7.683], [3.47, 14.211, 7.683], [6.873, 4.112, 7.621], [4.04, 12.124, 7.621], [3.655, 7.965, 7.674], [9.321, 15.977, 7.674], [4.021, 3.147, 8.888], [9.687, 11.16, 8.888], [0.818, 0.73, 8.933], [6.483, 8.743, 8.933], [9.319, 7.304, 8.915], [6.487, 15.316, 8.915], [1.894, 3.238, 8.996], [7.559, 11.25, 8.996], [1.614, 5.288, 9.134], [7.28, 13.3, 9.134], [7.296, 1.279, 9.107], [4.464, 9.291, 9.107], [8.089, 4.862, 9.195], [5.256, 12.874, 9.195], [3.776, 5.174, 9.267], [9.442, 13.186, 9.267], [6.062, 3.002, 9.269], [3.229, 11.015, 9.269], [7.292, 6.878, 9.362], [4.459, 14.89, 9.362], [6.336, 0.096, 10.507], [3.503, 8.108, 10.507], [1.61, 1.864, 10.559], [7.275, 9.876, 10.559], [3.761, 2.042, 10.587], [9.427, 10.054, 10.587], [6.078, 5.863, 10.77], [3.245, 13.876, 10.77], [7.081, 16.023, 10.808], [9.914, 8.01, 10.808], [7.076, 4.009, 10.836], [4.243, 12.021, 10.836], [8.086, 2.149, 10.91], [5.254, 10.161, 10.91], [1.897, 5.97, 11.083], [7.562, 13.982, 11.083], [4.046, 6.153, 11.085], [9.712, 14.165, 11.085], [7.829, 7.912, 11.157], [4.996, 15.924, 11.157], [6.875, 1.149, 12.314], [4.047, 9.161, 12.319], [8.09, 4.991, 12.413], [5.26, 13.0, 12.415], [1.888, 2.82, 12.411], [7.558, 10.831, 12.411], [6.066, 3.14, 12.471], [3.24, 11.152, 12.48], [6.878, 6.718, 12.568], [4.045, 14.729, 12.567], [4.035, 2.721, 12.58], [9.707, 10.732, 12.58], [3.757, 4.776, 12.665], [9.424, 12.786, 12.661], [4.844, 0.72, 12.721], [2.015, 8.732, 12.72], [4.842, 7.287, 12.733], [10.508, 15.298, 12.731], [1.613, 4.871, 12.848], [7.281, 12.883, 12.846], [4.866, 16.009, 13.979], [7.707, 7.996, 13.979], [7.279, 3.853, 14.044], [4.456, 11.865, 14.053], [7.822, 1.777, 14.04], [5.0, 9.79, 14.05], [2.154, 6.332, 14.267], [7.826, 14.346, 14.265], [1.409, 1.998, 14.278], [7.088, 10.011, 14.275], [4.234, 6.017, 14.288], [9.905, 14.024, 14.284], [6.32, 5.665, 14.356], [3.486, 13.669, 14.351], [3.491, 2.237, 14.559], [9.172, 10.25, 14.565], [4.035, 0.148, 14.516], [9.707, 8.159, 14.514], [0.81, 4.002, 14.674], [6.489, 12.018, 14.675], [6.856, 7.107, 15.8], [4.015, 15.121, 15.791], [3.634, 4.739, 15.917], [9.31, 12.743, 15.924], [6.453, 3.262, 15.854], [3.653, 11.272, 15.885], [4.737, 7.245, 15.905], [10.397, 15.251, 15.895], [7.264, 1.262, 16.041], [4.468, 9.285, 16.066], [1.618, 5.281, 16.157], [7.3, 13.31, 16.143], [5.202, 0.88, 16.152], [2.406, 8.891, 16.142], [0.919, 1.176, 16.154], [6.612, 9.19, 16.154], [8.921, 7.017, 16.237], [6.078, 15.018, 16.226], [4.389, 2.856, 16.384], [10.084, 10.87, 16.393], [9.2, 4.101, 17.593], [6.413, 12.124, 17.58], [4.494, 5.806, 17.45], [10.179, 13.811, 17.45], [6.581, 5.972, 17.43], [3.753, 13.964, 17.406], [3.184, 1.848, 17.733], [8.894, 9.828, 17.741], [7.03, 3.986, 17.644], [4.224, 12.002, 17.681], [7.004, 16.036, 17.641], [9.906, 8.024, 17.621], [2.583, 6.407, 17.875], [8.28, 14.471, 17.872], [7.573, 1.938, 17.959], [4.81, 9.946, 18.002], [1.142, 2.173, 17.869], [6.871, 10.21, 17.846], [5.047, 3.942, 18.077], [2.225, 11.94, 18.098], [13.282, 15.853, 21.624], [9.819, 16.746, 20.19], [15.668, 13.268, 19.956], [12.417, 21.494, 20.012], [6.782, 18.981, 20.15], [12.748, 26.735, 20.237], [16.222, 24.732, 20.429], [16.055, 16.519, 24.481], [11.115, 13.623, 24.283], [7.023, 11.804, 24.12], [15.356, 21.039, 24.117], [11.344, 18.974, 24.089], [14.575, 25.324, 24.453], [10.722, 23.502, 23.653], [13.266, 17.316, 28.091], [9.219, 15.026, 28.091], [13.671, 12.737, 28.091], [12.862, 21.894, 28.091], [8.815, 19.605, 28.091], [12.457, 26.473, 28.091], [16.908, 24.183, 28.091], [15.492, 16.171, 31.84], [11.445, 13.882, 31.84], [7.398, 11.593, 31.84], [15.087, 20.75, 31.84], [11.04, 18.46, 31.84], [14.683, 25.328, 31.84], [10.636, 23.039, 31.84]]}, "work_of_adhesion_is_capped": "The calculated work to part is larger than the metal's own work of cohesion, so the work of adhesion is the latter. The work to part is the interface's, and a margin of under about 0.1 J/m² doesn't settle which would break first.", "notes_on_the_results": {"warnings": ["The first layer's atoms have moved sideways against one another by 1.5 Å in rms, so that layer has turned or rearranged under the rest of the film, and the results are for that structure. In PET-MAD this placing takes 0.51 J/m² to part, against a median of 0.48 for all 16."]}, "run_times": ["search of a film's placings with PET-MAD (188 atoms): 166 s on 16 vCPUs (Intel Xeon).", "r²SCAN+rVV10 relaxation of a slab, 5 runs (28 to 188 atoms): 39 to 4,610 s each on 16 vCPUs (AMD EPYC).", "r²SCAN+rVV10 levels of a slab (188 atoms): 167 s on 16 vCPUs (AMD EPYC)."]}